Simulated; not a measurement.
{"formula": "Sc3Pt2", "space_group": "P-3m1", "property": "relaxed structure and formation energy", "method": {"name": "r²SCAN", "program": "dft", "known_error": "On alloys and other crystals with few anions or none in our tests, it missed measured formation enthalpies by 0.05 eV per atom and volumes by 1.5% on average. Its competing phases and elements may have used any of our builds. Put on one zero, their energies agreed within 0.13 meV per atom in nine of ten, but about one magnetic run in fifty ended in another state."}, "notes": ["A learned potential took the relaxation's first steps, and DFT finished it. No distortion of lower symmetry was looked for, except any that an order of spins or orbitals brings, so the crystal may be unstable against one.", "The values with spin–orbit coupling rest on a further run, with no atom moved. All the others leave it out.", "The hull is built from a list of measured and predicted phases of these elements, in the same method. Most of those were relaxed by a learned potential and then loosely by DFT, which in a few left the potential's cell as it was.", "In our tests the cohesive energies of 22 transition metals missed by 0.4 eV per atom on average, and a compound carries its elements' errors in proportion.", "The states at the Fermi level are averaged over about 0.1 eV.", "A label such as Sc1 counts that element's sites, in the structure's order.", "The formation energy is relative to hcp Sc (ferromagnetic in r²SCAN, unlike the real metal; the moments lower that metal by about 40 meV per Sc atom) and fcc Pt.", "Our list of phases has no other structure of this formula, so none was compared."], "values": {"formation_energy_eV_per_atom": -1.156, "energy_above_hull_meV_per_atom": 0, "cohesive_energy_eV_per_atom": 5.85, "band_gap_eV": 0.0, "states_at_fermi_level_per_eV_per_atom": 0.5, "unenhanced_sommerfeld_coefficient_mJ_per_K2_per_mol_of_atoms": 1.17, "density_g_per_cm3": 8.59, "volume_Å3_per_atom": 20.29, "magnetic_order": "none", "formation_energy_with_spin_orbit_eV_per_atom": -1.151, "band_gap_with_spin_orbit_eV": 0.0, "states_at_fermi_level_with_spin_orbit_per_eV_per_atom": 0.5, "dimensions_of_bonding": 3, "is_polar": false, "nearest_neighbours_Å": {"Sc–Pt": 2.77}, "neighbours": {"Sc1": "6 Pt at 2.80 Å and 6 Sc at 3.26 Å", "Sc2": "5 Pt (1 at 2.77, 3 at 2.81 and 1 at 2.87 Å) and 6 Sc (3 at 3.18 and 3 at 3.26 Å)", "Pt": "8 Sc at 2.77 to 2.87 Å"}, "shortest_distances_of_other_pairs_Å": {"Pt–Pt": 3.24}, "lowest_mixture_of_other_formulas": [{"formula": "Sc2Pt", "space_group": "Pnma", "share_of_atoms": 0.6, "formation_energy_eV_per_atom": -1.047, "structure_is_from": "the Materials Project"}, {"formula": "ScPt", "space_group": "Cmcm", "share_of_atoms": 0.4, "formation_energy_eV_per_atom": -1.32, "structure_is_from": "OQMD"}], "energy_above_that_mixture_meV_per_atom": 0}, "structure": {"cell": {"a": 4.558, "c": 5.641}, "sites": [["Sc", "1a", 0, 0, 0], ["Sc", "2d", "1/3", "2/3", 0.3412], ["Pt", "2d", "1/3", "2/3", 0.8319]], "relaxed_in": "r²SCAN", "before_relaxation": {"source": "a calculated one from the Open Quantum Materials Database", "space_group": "P-3m1", "cell": {"a": 4.566, "c": 5.62}, "sites": [["Sc", "1a", 0, 0, 0], ["Sc", "2d", "1/3", "2/3", 0.3419], ["Pt", "2d", "1/3", "2/3", 0.8316]]}}, "notes_on_the_results": {"notes": ["The ScPt in the mixture lies 15 meV per atom below a measured form, which is in space group Pm-3m (COD 1523662).", "The relaxed crystal is itself among the listed phases, one from OQMD.", "No lower state came from starting with parallel spins."]}, "run_times": {"relaxation_and_ground_state": ["The learned potential PET-MAD, first guess at the structure, which DFT may not use (5 atoms): 10 s on 4 vCPUs (AMD EPYC).", "r²SCAN single point, 5 runs (5 atoms): from 6 s (448 k-points, light settings) to 9 s (448 k-points, spin-polarised, light settings) on 4 vCPUs (AMD EPYC), summing to 40 s.", "r²SCAN relaxation (5 atoms, 448 k-points, 5 steps): 13 s on 4 vCPUs (AMD EPYC).", "r²SCAN relaxation (5 atoms, 972 k-points, 4 steps): 8 s on 16 vCPUs (AMD EPYC).", "r²SCAN single point with band energies (5 atoms, 525 k-points, bands at 231 k-points): 17 s on 4 vCPUs (AMD EPYC).", "r²SCAN single point with density of states (5 atoms, 240 k-points, 1,920-point k-mesh for the density of states): 11 s on 4 vCPUs (AMD EPYC).", "r²SCAN+SOC single point with density of states (5 atoms, 240 k-points, 1,920-point k-mesh for the density of states): 10 s on 16 vCPUs (AMD EPYC).", "Together these used 11 vCPU-minutes."]}}